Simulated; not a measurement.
{"formula": "HgSb4S8", "space_group": "C2/c", "property": "the band gap in the modified Becke–Johnson potential, a semilocal stand-in for a hybrid", "method": {"name": "the mBJ potential, starting from the crystal as relaxed in r²SCAN+rVV10", "program": "VASP 6.6.1", "run_in": "mBJ", "in_general": "Tran and Blaha's potential (2009) is made for gaps. It is self-consistent on the ground state's structure and magnetic order, without spin–orbit coupling. In our tests against measured gaps, it erred by 0.2 eV without bias for 29 common s–p semiconductors, where r²SCAN was 0.55 too low. mBJ averaged 0.7 too low for wide-gap insulators, 0.4 for empty d shells and 1.3 for copper(I). Open d shells can be far off. VASP gives the potential and its levels, and our own scripts find the band edges.", "caveats": ["The authors of mBJ fitted its two parameters to the measured band gaps of 23 solids, and this crystal may have been among them."]}, "structure": {"cell": {"a": 21.714, "b": 3.926, "c": 30.305, "beta": 104.1}, "sites": [["Hg", "4a", 0, 0, 0], ["Hg", "4e", 0, 0.5022, 0.25], ["Sb", "8f", 0.0745, 0.0202, 0.8693], ["Sb", "8f", 0.0746, 0.4828, 0.1193], ["Sb", "8f", 0.2142, 0.4727, 0.0423], ["Sb", "8f", 0.2142, 0.0449, 0.7921], ["S", "8f", 0.0387, 0.0023, 0.672], ["S", "8f", 0.0387, 0.4982, 0.4221], ["S", "8f", 0.0924, -0.0022, 0.5596], ["S", "8f", 0.0923, 0.4999, 0.3096], ["S", "8f", 0.1822, 0.4846, 0.2286], ["S", "8f", 0.1823, 0.0059, 0.9787], ["S", "8f", 0.2225, 0.0103, 0.6486], ["S", "8f", 0.2224, 0.4933, 0.8986]], "relaxed_in": "r²SCAN+rVV10", "starting_structure": "a measured one from the Crystallography Open Database"}, "values": {"band_gap_in_mBJ_in_eV": 1.66, "excess_of_the_least_direct_gap_over_the_band_gap_in_mBJ_in_eV": 0.07}, "notes_on_the_results": {"notes": ["Band gap in mBJ, by VASP, on the structure that r²SCAN+rVV10 gave: 1.66 eV, indirect, from Γ to a point near k = (0.44, 0, −0.34). At their nearest, the two edges' k-points lie 0.13 Å⁻¹ apart. The least direct gap is 1.73 eV, at a point near k = (0.17, 0, −0.16). Here k is in the reciprocal axes of the conventional cell.", "The potential's strength c, which follows from the cell's mean of |∇ρ|/ρ, is 1.24. Becke and Johnson's own potential has c = 1.", "Band gap in r²SCAN+rVV10 itself, by our DFT code in the ground state: 1.30 eV, indirect, from a point near k = (0.13, 0.22, 0.03) to a point near k = (0.42, 0, −0.36)."]}, "run_times": {"this_calculation": ["VASP, mBJ ground state and band-edge search (52 atoms, 12 k-points): 4.3 h on 16 vCPUs (Intel Xeon)."]}}